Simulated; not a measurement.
{"subject": "Diffusion of Sn in place of Si, with one Si vacancy, along the (211) twin boundary of MoSi2 (C11b)", "series": ["Vacancies, alone or with a guest, diffusing along the (211) twin boundary of MoSi2 (C11b), in which the moving element changes", "Diffusion of Sn in place of Si, with one Si vacancy, along grain boundaries of MoSi2 (C11b), in which the boundary changes"], "method": "Plane-wave PAW r²SCAN, at a cutoff of 450 eV, with no spin–orbit coupling, zero-point energy, tunnelling or entropy. The periodic cell has 162 sites and one defect, 8.4 Å from its images. Its size is fixed, as are the atoms at its second boundary, 12.9 Å away. The perfect crystal's cell has 81 sites, and meshes that are about as dense. The perfect crystal's lowest form was also relaxed in r²SCAN in a cell of 432 sites. That changes its lowest energy by -0.55 eV in r²SCAN, -0.45 eV in PBEsol and -0.45 eV in RPBE, and the segregation energies count from there. The perfect crystal's barriers are still the smaller cell's. A learned potential proposed the defect's forms and the hops between them, some of several atoms at once, within about 4.5 Å of the boundary. An optimiser of ours then relaxed on r²SCAN's forces the forms that might be lowest, and the forms and saddles of the lowest routes, aiming at 0.03 eV/Å, on 4 k-points and with a Gaussian smearing of 0.25 eV. Those runs had no spin. It passed by those of the host's hops that the potential, corrected by the case's DFT results, put about 0.3 eV or more under their route's top. Hops in which atoms pass from site to site in a ring round the cell, or that take an antisite about half its width from the rest of the defect, were left out. Each relaxed hop was traced from end to end, in steps that move no atom by more than about 1 Å, so a short one may have no points but its ends and its top. No frequencies were calculated. Each energy is a single point on 27 k-points, with a search for lower electronic states, extrapolated from a smearing of 0.15 eV. There the program solves a few k-points and interpolates to the rest, and the search's trials take a coarser mesh. The other methods are such single points on r²SCAN's deciding structures, on 27 k-points, scaled to their own volume of MoSi2: PBEsol (300 eV, lengths × 0.9978) and RPBE (300 eV, lengths × 1.0101). Lengths, charges and moments are r²SCAN's. A route is a chain of hops that carries Sn on without end, at least partly along the named direction, and its migration barrier is its highest point over that defect's lowest form. A guest and its vacancy or extra atom travel together, within about half the cell's width, so routes on which they part are left out. Of the host's atoms only Si was sent from site to site, so forms and routes with antisites weren't sought, though any that turned up count. They could raise or lower the barrier. Each migration barrier counts from the lowest state in its own cell, so where the boundary binds the mover it can have a higher one than the crystal and still carry more.", "known_errors": "In random cases without a gap, a second search, twice as hard and on another potential, changed the easiest direction's value by 0.03 eV on average (2% of the mean value), and by over 0.1 eV in 4 of 32, and the other direction's by 0.02 eV on average (1% of the mean value), and by over 0.1 eV in 3 of 32. In tests, mostly of metals' grain boundaries, a new search in a cell of about twice the area changed the easiest direction's value by 0.15 eV on average (8% of the mean value), and by over 0.1 eV in 7 of 12, and the other direction's by 0.13 eV on average (6% of the mean value), and by over 0.1 eV in 3 of 11. One ordered boundary or interface at 0 K isn't a real one, which is more disordered and has many routes. In MoSi2 and WSi2 a defect's energy can converge slowly with the cell's size. So a weak binding's sign may differ at a lower coverage. ", "lab_check": "Too few measurements could be compared to pass or fail our migration barriers in conducting compounds. The mean error of r²SCAN was 1.56 eV for 3 loosely measured activation energies of guests in films of TiN (205% of their size, with all of ours too high). Such measurements disagree widely, and a film may have open gaps between its grains.", "clean_boundary": {"method": "r²SCAN", "crystal": "C11b", "disorientation_deg": 42.11, "energy_J_m2": 1.551, "excess_volume_A": 0.22, "work_of_separation_J_m2": 3.24, "roomiest_hole_radius_A": 2.23, "roomiest_hole_radius_in_the_bulk_A": 1.73, "repeat_in_coincidence_cells": 1, "found_by": "A search of 886 trials on interatomic potentials, ranked by the learned PET-MAD, varied the grains' slide, the boundary's number of atoms and its repeat, at the crystal's composition. r²SCAN relaxed the lowest candidates, and this is the lowest of those that ended soundly, or the simplest that ties with it."}, "in_the_perfect_crystal": [{"defect": "Sn in place of Si, with one Si vacancy", "searched": {"PET-MAD": {"starts": 42, "forms": 11, "paths": 16}, "r²SCAN": {"forms": 3, "paths": 2}}, "forms": [{"form": "A", "Sn": {"neighbours_A": {"Mo": [2.63, 2.63, 2.75, 2.75, 2.9], "Si": [2.65, 2.65, 2.75, 2.81, 2.99, 2.99, 3.35, 3.35]}, "next_atom_beyond_those_A": 3.98, "Voronoi_volume_A3": 16.2, "from_the_nearest_Si_site_A": 0.27, "Bader_charge_e": 0.28}, "emptiest_Si_site_before_it_was_emptied": {"neighbours_A": {"Si": [2.58, 2.63, 2.63, 2.63, 2.63, 3.2, 3.2, 3.2, 3.2], "Mo": [2.6, 2.6, 2.6, 2.6, 2.62]}, "next_atom_beyond_those_A": 4.11, "Voronoi_volume_A3": 13.4}, "nearest_atom_to_that_site_now_A": 2.36, "Sn_to_that_A": 2.36, "over_the_lowest_form_eV": {"r²SCAN": 0.0}}, {"form": "B", "Sn": {"neighbours_A": {"Si": [2.66, 2.66, 2.67, 2.72, 2.72, 3.2, 3.2, 3.32], "Mo": [2.67, 2.68, 2.68, 2.73, 2.73]}, "next_atom_beyond_those_A": 4.02, "Voronoi_volume_A3": 14.7, "from_the_nearest_Si_site_A": 0.08, "Bader_charge_e": 0.17}, "emptiest_Si_site_before_it_was_emptied": {"neighbours_A": {"Si": [2.58, 2.63, 2.63, 2.63, 2.63, 3.2, 3.2, 3.2, 3.2], "Mo": [2.6, 2.6, 2.6, 2.6, 2.62]}, "next_atom_beyond_those_A": 4.11, "Voronoi_volume_A3": 13.4}, "nearest_atom_to_that_site_now_A": 2.47, "Sn_to_that_A": 3.14, "over_the_lowest_form_eV": {"r²SCAN": 0.52}}], "main_hops": [{"hop": 1, "between_forms": ["A", "A"], "atoms_that_move_A": [["Sn", 2.1]], "Sn_at_the_top": {"neighbours_A": {"Mo": [2.49, 2.49], "Si": [2.69, 2.69, 2.7, 2.7]}, "next_atom_beyond_those_A": 3.23, "Voronoi_volume_A3": 17.7, "Bader_charge_e": 0.3}, "top_over_its_two_ends_eV": {"r²SCAN": [0.55, 0.55]}, "top_over_the_lowest_form_eV": {"r²SCAN": 0.55}}, {"hop": 2, "between_forms": ["A", "B"], "atoms_that_move_A": [["Si", 2.44]], "Si_at_the_top": {"neighbours_A": {"Si": [2.37, 2.48], "Mo": [2.38, 2.46, 2.69], "Sn": [2.76]}, "next_atom_beyond_those_A": 2.99, "Voronoi_volume_A3": 16.4, "Bader_charge_e": -0.02}, "top_over_its_two_ends_eV": {"r²SCAN": [0.85, 0.33]}, "top_over_the_lowest_form_eV": {"r²SCAN": 0.85}}], "lowest_route_in_any_direction": {"hops_in_a_repeat": 10, "repeat_A": 4.53, "highest_hop": 2, "migration_barrier_eV": {"r²SCAN": 0.85, "PBEsol": 0.86, "RPBE": 0.8}}}], "at_the_boundary": [{"defect": "Sn in place of Si, with one Si vacancy", "searched": {"PET-MAD": {"starts": 169, "forms": 137, "paths": 123}, "r²SCAN": {"forms": 9, "paths": 6, "further_tops_looked_at": 1}}, "forms": [{"form": "A", "Sn": {"height_A": 0.0, "neighbours_A": {"Si": [2.62, 2.64, 3.0, 3.0, 3.01], "Mo": [2.77, 2.91, 2.91, 2.95, 2.95]}, "next_atom_beyond_those_A": 3.53, "Voronoi_volume_A3": 18.7, "from_the_nearest_Si_site_A": 1.25, "Bader_charge_e": 0.19}, "emptiest_Si_site_before_it_was_emptied": {"height_A": 1.23, "neighbours_A": {"Si": [2.45, 2.5, 2.61, 2.68, 2.73], "Mo": [2.47, 2.61, 2.61, 2.67]}, "next_atom_beyond_those_A": 3.04, "Voronoi_volume_A3": 13.9}, "nearest_atom_to_that_site_now_A": 1.25, "Sn_to_that_A": 1.25, "over_the_lowest_form_eV": {"r²SCAN": 0.0}}, {"form": "B", "Sn": {"height_A": 0.23, "neighbours_A": {"Si": [2.67, 2.68, 2.84, 2.93, 2.95, 3.32, 3.33], "Mo": [2.67, 2.73, 2.81, 2.87, 3.06]}, "next_atom_beyond_those_A": 3.51, "Voronoi_volume_A3": 17.5, "from_the_nearest_Si_site_A": 0.28, "Bader_charge_e": 0.28}, "emptiest_Si_site_before_it_was_emptied": {"height_A": 1.23, "neighbours_A": {"Si": [2.45, 2.5, 2.61, 2.68, 2.73], "Mo": [2.47, 2.61, 2.61, 2.67]}, "next_atom_beyond_those_A": 3.04, "Voronoi_volume_A3": 13.9}, "nearest_atom_to_that_site_now_A": 2.37, "Sn_to_that_A": 2.46, "over_the_lowest_form_eV": {"r²SCAN": 0.08}}, {"form": "C", "Sn": {"height_A": 0.25, "neighbours_A": {"Si": [2.65, 2.7, 2.84, 2.92, 3.09], "Mo": [2.67, 2.72, 2.8, 2.94, 2.95]}, "next_atom_beyond_those_A": 3.43, "Voronoi_volume_A3": 17.7, "from_the_nearest_Si_site_A": 0.31, "Bader_charge_e": 0.19}, "emptiest_Si_site_before_it_was_emptied": {"height_A": 1.23, "neighbours_A": {"Si": [2.45, 2.5, 2.61, 2.68, 2.73], "Mo": [2.47, 2.61, 2.61, 2.67]}, "next_atom_beyond_those_A": 3.04, "Voronoi_volume_A3": 13.9}, "nearest_atom_to_that_site_now_A": 2.39, "Sn_to_that_A": 2.46, "over_the_lowest_form_eV": {"r²SCAN": 0.1}}, {"form": "D", "Sn": {"height_A": 1.03, "neighbours_A": {"Si": [2.47, 2.74, 2.78, 2.85], "Mo": [2.64, 2.64, 2.76, 2.85]}, "next_atom_beyond_those_A": 3.16, "Voronoi_volume_A3": 17.7, "from_the_nearest_Si_site_A": 0.34, "Bader_charge_e": 0.13}, "emptiest_Si_site_before_it_was_emptied": {"height_A": 0.0, "neighbours_A": {"Si": [2.55, 2.68, 2.68, 2.73, 2.73], "Mo": [2.62, 2.62, 2.68, 2.77]}, "next_atom_beyond_those_A": 3.2, "Voronoi_volume_A3": 15.3}, "nearest_atom_to_that_site_now_A": 2.4, "Sn_to_that_A": 2.42, "over_the_lowest_form_eV": {"r²SCAN": 1.07}}], "main_hops": [{"hop": 1, "between_forms": ["A", "D"], "atoms_that_move_A": [["Si", 2.91], ["Sn", 1.09]], "Sn_at_the_top": {"height_A": 1.15, "neighbours_A": {"Si": [2.42, 2.61, 2.71, 2.79], "Mo": [2.65, 2.65, 2.77, 2.78]}, "next_atom_beyond_those_A": 3.09, "Voronoi_volume_A3": 16.3, "Bader_charge_e": 0.16}, "top_over_its_two_ends_eV": {"r²SCAN": [2.17, 1.1]}, "top_over_the_lowest_form_eV": {"r²SCAN": 2.17}}], "lowest_route_along_[1-20]": {"hops_in_a_repeat": 9, "repeat_A": {"[1-20]": 2.15, "[21-5]": 3.97}, "highest_hop": 1, "migration_barrier_eV": {"r²SCAN": 2.17, "PBEsol": 2.24, "RPBE": 2.04}}, "lowest_route_along_[21-5]": {"hops_in_a_repeat": 9, "repeat_A": {"[1-20]": 2.15, "[21-5]": 3.97}, "highest_hop": 1, "migration_barrier_eV": {"r²SCAN": 2.17, "PBEsol": 2.24, "RPBE": 2.04}}}], "result": {"in the perfect crystal": {"migration_barrier_eV": {"r²SCAN": 0.85, "PBEsol": 0.86, "RPBE": 0.8}}, "along [1-20]": {"migration_barrier_eV": {"r²SCAN": 2.17, "PBEsol": 2.24, "RPBE": 2.04}}, "along [21-5]": {"migration_barrier_eV": {"r²SCAN": 2.17, "PBEsol": 2.24, "RPBE": 2.04}}, "segregation_energy_eV_negative_if_bound": {"r²SCAN": -1.81, "PBEsol": -1.81, "RPBE": -1.62}, "easiest_direction_less_the_perfect_crystal_eV": {"r²SCAN": 1.31, "PBEsol": 1.38, "RPBE": 1.24}, "agreement": "The methods agree on the sign. In r²SCAN, PBEsol and RPBE the migration barrier is higher along the boundary. They span 0.14 eV, or 10% of the largest.", "log10_rates": {"about": "The common logarithm of (kT/h) exp(−E/kT), per second, with that migration barrier as E. The prefactor is assumed, and entropies and correlation are left out, so it may be off by a few powers of ten. It's for a defect that is already there.", "at_100_C": {"easiest direction": {"r²SCAN": -16.4, "PBEsol": -17.4, "RPBE": -14.7, "spread": 2.7}, "perfect crystal": {"r²SCAN": 1.4, "PBEsol": 1.3, "RPBE": 2.1, "spread": 0.8}}, "at_400_C": {"easiest direction": {"r²SCAN": -3.1, "PBEsol": -3.6, "RPBE": -2.1, "spread": 1.5}, "perfect crystal": {"r²SCAN": 6.8, "PBEsol": 6.7, "RPBE": 7.2, "spread": 0.5}}}}, "structures": {"of": "Sn in place of Si, with one Si vacancy, at the boundary, relaxed in r²SCAN", "cell_A": [[9.3072, 3.9741, 0.0], [-2.8638, 7.9482, 0.0], [0.0, 0.0, 25.7905]], "boundary_at_z_A": 12.9, "symbols": "Mo Mo Mo Mo Mo Mo Mo Mo Mo Si Si Si Si Si Si Si Si Si Si Si Si Si Si Si Si Si Si Mo Mo Mo Mo Mo Mo Mo Mo Mo Mo Mo Mo Mo Mo Mo Mo Mo Mo Mo Mo Mo Mo Mo Mo Mo Mo Mo Mo Mo Mo Mo Mo Mo Mo Mo Mo Mo Mo Mo Mo Mo Mo Mo Mo Mo Si Si Si Si Si Si Si Si Si Si Si Si Si Si Si Si Si Si Si Si Si Si Si Si Si Si Si Si Si Si Si Si Si Si Si Si Si Si Si Si Si Si Si Si Si Si Si Si Si Si Si Si Si Si Si Si Si Si Si Si Si Si Si Si Si Si Si Si Si Si Si Si Si Si Si Si Si Si Si Si Si Si Si Si Si Si Si Si Sn", "lowest_form_A": [[2.23, -1.09, 0.0], [6.46, -0.9, 1.56], [6.46, -0.9, 24.23], [4.38, 2.89, 0.0], [8.61, 3.08, 1.56], [8.61, 3.08, 24.23], [6.52, 6.86, 0.0], [10.75, 7.05, 1.56], [10.75, 7.05, 24.23], [2.42, 1.41, 0.0], [4.62, 0.12, 0.0], [4.27, -2.28, 1.23], [1.44, 0.48, 1.99], [1.44, 0.48, 23.8], [4.27, -2.28, 24.56], [4.56, 5.38, 0.0], [6.77, 4.1, 0.0], [6.42, 1.69, 1.23], [3.59, 4.45, 1.99], [3.59, 4.45, 23.8], [6.42, 1.69, 24.56], [6.71, 9.36, 0.0], [8.92, 8.07, 0.0], [8.56, 5.66, 1.23], [5.74, 8.43, 1.99], [5.74, 8.43, 23.8], [8.56, 5.66, 24.56], [3.57, -0.65, 2.95], [0.72, -0.4, 4.33], [5.02, -0.13, 5.76], [2.14, 0.13, 7.15], [6.46, 0.39, 8.57], [3.61, 0.62, 9.94], [0.67, 0.88, 11.37], [5.09, 1.03, 12.9], [0.67, 0.88, 14.42], [3.61, 0.62, 15.85], [6.46, 0.39, 17.22], [2.14, 0.13, 18.64], [5.02, -0.13, 20.03], [0.72, -0.4, 21.46], [3.57, -0.65, 22.84], [5.72, 3.32, 2.95], [2.87, 3.58, 4.34], [7.17, 3.84, 5.76], [4.3, 4.1, 7.17], [8.6, 4.37, 8.57], [5.74, 4.62, 9.99], [2.85, 4.89, 11.38], [7.1, 5.07, 12.9], [2.85, 4.89, 14.41], [5.74, 4.62, 15.8], [8.6, 4.36, 17.22], [4.3, 4.1, 18.62], [7.16, 3.84, 20.03], [2.87, 3.58, 21.45], [5.72, 3.32, 22.84], [7.87, 7.3, 2.95], [5.01, 7.55, 4.34], [9.32, 7.82, 5.76], [6.45, 8.07, 7.15], [10.74, 8.34, 8.58], [7.9, 8.59, 9.95], [5.03, 8.84, 11.33], [9.22, 9.06, 12.9], [5.03, 8.83, 14.46], [7.89, 8.59, 15.84], [10.74, 8.34, 17.21], [6.45, 8.07, 18.64], [9.32, 7.82, 20.03], [5.01, 7.55, 21.45], [7.87, 7.3, 22.84], [3.61, 1.92, 2.46], [5.71, 0.74, 3.43], [5.74, -1.79, 3.86], [2.86, 1.02, 4.84], [2.88, -1.52, 5.27], [5.01, -2.7, 6.24], [2.15, 2.7, 6.71], [4.3, 1.52, 7.67], [4.3, -1.0, 8.12], [1.46, 1.78, 9.12], [1.47, -0.72, 9.49], [3.56, -1.91, 10.46], [5.74, -0.48, 10.91], [4.75, -1.38, 12.9], [2.58, -0.21, 12.89], [3.58, 3.2, 16.22], [5.74, -0.48, 14.88], [3.56, -1.91, 15.33], [1.47, -0.72, 16.3], [1.46, 1.78, 16.67], [4.3, -1.0, 17.67], [4.3, 1.52, 18.12], [2.15, 2.7, 19.08], [5.01, -2.71, 19.55], [2.88, -1.52, 20.52], [2.86, 1.02, 20.94], [5.74, -1.79, 21.93], [5.71, 0.74, 22.36], [3.61, 1.92, 23.33], [5.76, 5.89, 2.46], [7.85, 4.71, 3.43], [7.89, 2.18, 3.86], [5.01, 4.99, 4.85], [5.02, 2.45, 5.27], [7.16, 1.27, 6.23], [4.3, 6.68, 6.7], [6.44, 5.49, 7.66], [6.45, 2.95, 8.1], [3.58, 5.74, 9.07], [3.58, 3.2, 9.57], [5.64, 2.05, 10.52], [7.89, 3.49, 10.9], [5.06, 6.27, 11.67], [6.96, 2.56, 12.9], [4.86, 3.91, 12.9], [5.05, 6.27, 14.12], [7.89, 3.49, 14.89], [5.64, 2.05, 15.27], [3.58, 5.74, 16.72], [6.45, 2.95, 17.69], [6.44, 5.49, 18.14], [4.3, 6.68, 19.09], [7.16, 1.27, 19.56], [5.02, 2.45, 20.52], [5.01, 4.99, 20.94], [7.89, 2.18, 21.94], [7.85, 4.71, 22.36], [5.76, 5.89, 23.33], [7.91, 9.87, 2.45], [10.0, 8.69, 3.43], [10.04, 6.16, 3.86], [7.16, 8.96, 4.84], [7.17, 6.42, 5.26], [9.31, 5.24, 6.23], [6.45, 10.65, 6.69], [8.6, 9.47, 7.66], [8.62, 6.93, 8.08], [5.73, 9.73, 9.06], [5.76, 7.2, 9.47], [7.85, 6.03, 10.45], [10.04, 7.46, 10.89], [7.2, 10.23, 11.66], [8.98, 6.58, 12.9], [6.83, 7.84, 12.9], [7.19, 10.23, 14.14], [10.04, 7.46, 14.9], [7.85, 6.03, 15.34], [5.76, 7.2, 16.32], [5.73, 9.73, 16.74], [8.62, 6.93, 17.71], [8.6, 9.47, 18.14], [6.45, 10.65, 19.1], [9.31, 5.24, 19.56], [7.17, 6.42, 20.53], [7.16, 8.96, 20.95], [10.04, 6.16, 21.94], [10.0, 8.69, 22.36], [7.91, 9.87, 23.34], [2.68, 2.41, 12.9]], "top_of_the_easiest_route_A": [[2.23, -1.09, 0.0], [6.46, -0.9, 1.56], [6.46, -0.9, 24.23], [4.38, 2.89, 0.0], [8.61, 3.08, 1.56], [8.61, 3.08, 24.23], [6.52, 6.86, 0.0], [10.75, 7.05, 1.56], [10.75, 7.05, 24.23], [2.42, 1.41, 0.0], [4.62, 0.12, 0.0], [4.27, -2.28, 1.23], [1.44, 0.48, 1.99], [1.44, 0.48, 23.8], [4.27, -2.28, 24.56], [4.56, 5.38, 0.0], [6.77, 4.1, 0.0], [6.42, 1.69, 1.23], [3.59, 4.45, 1.99], [3.59, 4.45, 23.8], [6.42, 1.69, 24.56], [6.71, 9.36, 0.0], [8.92, 8.07, 0.0], [8.56, 5.66, 1.23], [5.74, 8.43, 1.99], [5.74, 8.43, 23.8], [8.56, 5.66, 24.56], [3.58, -0.64, 2.93], [0.73, -0.39, 4.32], [5.03, -0.12, 5.73], [2.16, 0.14, 7.12], [6.48, 0.41, 8.54], [3.63, 0.64, 9.85], [0.61, 0.92, 11.3], [5.09, 1.08, 12.96], [0.55, 0.86, 14.55], [3.61, 0.58, 15.97], [6.44, 0.36, 17.25], [2.13, 0.1, 18.68], [5.01, -0.14, 20.06], [0.71, -0.41, 21.48], [3.57, -0.66, 22.86], [5.73, 3.33, 2.93], [2.88, 3.59, 4.32], [7.17, 3.86, 5.73], [4.32, 4.12, 7.11], [8.6, 4.38, 8.53], [5.76, 4.64, 9.91], [2.87, 4.97, 11.34], [7.08, 5.05, 12.92], [2.84, 4.88, 14.42], [5.71, 4.59, 15.83], [8.56, 4.34, 17.28], [4.29, 4.08, 18.66], [7.15, 3.83, 20.06], [2.86, 3.57, 21.47], [5.72, 3.32, 22.86], [7.88, 7.3, 2.93], [5.02, 7.56, 4.32], [9.32, 7.83, 5.74], [6.46, 8.09, 7.12], [10.76, 8.36, 8.54], [7.89, 8.62, 9.93], [5.05, 8.85, 11.32], [9.22, 8.98, 12.91], [5.01, 8.82, 14.48], [7.87, 8.58, 15.87], [10.73, 8.31, 17.25], [6.43, 8.05, 18.67], [9.3, 7.8, 20.06], [5.01, 7.54, 21.47], [7.86, 7.29, 22.86], [3.62, 1.92, 2.44], [5.71, 0.75, 3.42], [5.74, -1.78, 3.84], [2.87, 1.03, 4.82], [2.88, -1.51, 5.25], [5.03, -2.69, 6.21], [2.16, 2.72, 6.68], [4.32, 1.54, 7.61], [4.32, -1.01, 8.06], [1.44, 1.81, 9.05], [1.48, -0.72, 9.5], [3.56, -1.88, 10.51], [5.75, -0.45, 10.94], [4.55, -1.32, 12.88], [2.78, 1.33, 13.94], [3.54, 3.18, 16.22], [5.74, -0.53, 14.88], [3.53, -1.94, 15.31], [1.43, -0.78, 16.35], [1.4, 1.76, 16.77], [4.3, -1.07, 17.74], [4.29, 1.52, 18.18], [2.14, 2.69, 19.11], [5.01, -2.73, 19.58], [2.87, -1.54, 20.55], [2.85, 1.01, 20.97], [5.73, -1.8, 21.95], [5.7, 0.73, 22.37], [3.61, 1.91, 23.35], [5.77, 5.9, 2.44], [7.86, 4.72, 3.42], [7.89, 2.19, 3.84], [5.02, 5.0, 4.82], [5.03, 2.46, 5.24], [7.18, 1.28, 6.21], [4.31, 6.69, 6.68], [6.46, 5.52, 7.63], [6.48, 2.97, 8.06], [3.59, 5.8, 9.05], [3.64, 3.28, 9.4], [5.72, 2.06, 10.44], [7.89, 3.5, 10.89], [5.08, 6.24, 11.66], [6.99, 2.56, 12.88], [4.82, 3.81, 13.21], [5.05, 6.27, 14.12], [7.85, 3.44, 14.93], [5.67, 2.02, 15.35], [3.55, 5.72, 16.73], [6.43, 2.93, 17.72], [6.42, 5.48, 18.16], [4.28, 6.66, 19.11], [7.15, 1.25, 19.58], [5.01, 2.44, 20.55], [5.0, 4.98, 20.96], [7.88, 2.17, 21.95], [7.85, 4.71, 22.37], [5.76, 5.89, 23.35], [7.92, 9.87, 2.44], [10.01, 8.7, 3.42], [10.04, 6.16, 3.85], [7.17, 8.98, 4.82], [7.18, 6.44, 5.25], [9.32, 5.25, 6.21], [6.46, 10.67, 6.68], [8.6, 9.49, 7.64], [8.62, 6.95, 8.07], [5.75, 9.76, 9.04], [5.78, 7.22, 9.47], [7.87, 6.03, 10.43], [9.97, 7.52, 10.89], [7.26, 10.3, 11.69], [9.04, 6.54, 12.91], [6.86, 7.83, 12.9], [7.22, 10.25, 14.11], [10.07, 7.42, 14.89], [7.82, 6.02, 15.38], [5.74, 7.19, 16.33], [5.72, 9.71, 16.76], [8.59, 6.91, 17.73], [8.58, 9.45, 18.16], [6.44, 10.64, 19.12], [9.3, 5.22, 19.59], [7.16, 6.41, 20.54], [7.15, 8.95, 20.97], [10.03, 6.15, 21.95], [10.0, 8.68, 22.37], [7.91, 9.86, 23.35], [2.94, 2.35, 11.75]]}, "run_times": ["search for forms and paths on the learned potential PET-MAD (161 atoms): 1,019 s on 16 vCPUs (Intel Xeon).", "force constants on the learned potential PET-MAD, from which DFT's optimiser starts, 5 runs (161 atoms): 39 to 191 s each on 8 vCPUs (AMD EPYC, Intel Xeon).", "r²SCAN relaxations of forms, paths and saddles in the DFT code, 6 runs (161 atoms): 10 to 85 s each on one H100.", "search for forms and paths on the learned potential PET-MAD, 9 runs (80 to 161 atoms): 3 to 505 s each on 8 vCPUs (AMD EPYC, Intel Xeon).", "r²SCAN single point, with a search for lower electronic states, in the DFT code, 7 runs (161 to 432 atoms): 31 to 69 s each on one H100.", "PBEsol stresses of the perfect crystal, for its lattice, in the DFT code (3 atoms): 20 s on 16 vCPUs (AMD EPYC).", "PBEsol single point, with a search for lower electronic states, in the DFT code, 4 runs (161 to 432 atoms): 16 to 35 s each on one H100.", "RPBE stresses of the perfect crystal, for its lattice, in the DFT code (3 atoms): 19 s on 16 vCPUs (AMD EPYC).", "RPBE single point, with a search for lower electronic states, in the DFT code, 4 runs (161 to 432 atoms): 17 to 32 s each on one H100.", "r²SCAN single point, with a search for lower electronic states, in the DFT code (162 atoms): 27 s on one H200.", "PBEsol single point, with a search for lower electronic states, in the DFT code (162 atoms): 14 s on one H200.", "RPBE single point, with a search for lower electronic states, in the DFT code (162 atoms): 22 s on one H200.", "r²SCAN relaxations of forms, paths and saddles in the DFT code, 4 runs (80 atoms): 154 to 326 s each on 8 vCPUs (AMD EPYC 9755).", "r²SCAN single point, with a search for lower electronic states, in the DFT code, 6 runs (80 to 81 atoms): 231 to 496 s each on 8 vCPUs (AMD EPYC, AMD EPYC 9755).", "PBEsol single point, with a search for lower electronic states, in the DFT code, 4 runs (80 to 81 atoms): 78 to 152 s each on 8 vCPUs (AMD EPYC, AMD EPYC 9755).", "RPBE single point, with a search for lower electronic states, in the DFT code, 4 runs (80 to 81 atoms): 99 to 140 s each on 8 vCPUs (AMD EPYC, AMD EPYC 9755).", "r²SCAN relaxation (80 atoms): 72 s on 8 vCPUs (AMD EPYC 9755).", "rev-vdW-DF2 stresses of the perfect crystal, for its lattice, in the DFT code (3 atoms): 36 s on 16 vCPUs (Intel Xeon).", "rev-vdW-DF2 single point, with a search for lower electronic states, in the DFT code, 2 runs (80 to 81 atoms): 112 to 163 s each on 8 vCPUs (AMD EPYC, AMD EPYC 9755).", "r²SCAN relaxation (431 atoms): 16 s on one H100.", "rev-vdW-DF2 single point, with a search for lower electronic states, in the DFT code, 2 runs (431 to 432 atoms): 21 to 34 s each on one H100."]}